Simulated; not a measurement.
{"formula": "La2IrCu3Sn4", "space_group": "P-4m2", "property": "electric field gradients and quadrupole couplings", "method": {"name": "r²SCAN", "program": "dft", "known_error": "These runs use's own PAW data, which differ from the ground state's."}, "notes": ["The gradients are for atoms at rest. Vzz is the tensor's principal value of largest size. A coupling is the size of eQVzz/h, for the isotope's tabulated quadrupole moment Q (Stone, IAEA, INDC(NDS)-0833, 2021). A site's number counts its element's sites in the structure's order.", "Spin–orbit coupling is left out, which can move the gradients at and beside Ir and Sn. In our tests it moved some heavy elements' by next to nothing, and Bi's in Bi₂Se₃ by over half."], "caution": "Some of these results are doubtful; see the notes after them.", "values": {"sites": {"La": {"Vzz_1e21_V_per_m2": -2.92, "asymmetry": 0.06, "isotope": "139La", "quadrupole_coupling_size_MHz": 14.6, "highest_NQR_line_MHz": 3.12}, "Ir": {"Vzz_1e21_V_per_m2": -10.9, "asymmetry": 0.0, "Vzz_axis": "along c", "isotope": "191Ir", "quadrupole_coupling_size_MHz": 216, "highest_NQR_line_MHz": 108}, "Cu1": {"Vzz_1e21_V_per_m2": 0.74, "asymmetry": 0.0, "isotope": "63Cu", "quadrupole_coupling_size_MHz": 3.96, "highest_NQR_line_MHz": 1.98}, "Cu2": {"Vzz_1e21_V_per_m2": null}, "Sn1": {"Vzz_1e21_V_per_m2": -18.2, "asymmetry": 0.0}, "Sn2": {"Vzz_1e21_V_per_m2": -17.4, "asymmetry": 0.0}, "Sn3": {"Vzz_1e21_V_per_m2": -7.21, "asymmetry": 0.57}}}, "structure": {"cell": {"a": 4.525, "c": 10.586}, "sites": [["La", "2g", 0, 0.5, 0.2381], ["Ir", "1a", 0, 0, 0], ["Cu", "1b", 0.5, 0.5, 0], ["Cu", "2g", 0, 0.5, 0.6316], ["Sn", "1c", 0.5, 0.5, 0.5], ["Sn", "1d", 0, 0, 0.5], ["Sn", "2g", 0, 0.5, 0.8724]], "relaxed_in": "r²SCAN", "starting_structure": "a calculated one from the Alexandria database"}, "ground_state": {"method": "r²SCAN", "program": "dft", "energy_above_hull_meV_per_atom": 54, "magnetic_order": "none"}, "notes_on_the_results": {"notes": ["In 10²¹ V/m², Vzz comes out as +0.17 (asymmetry 0.67) at Cu2. That isn't given as a value, since it changes much with the k-points.", "By Löwdin's projections in the DFT code, Ir's d orbitals hold 8.23 electrons, and dxy + dx²−y² − (dxz + dyz)/2 − dz² is −0.04, with z along the axis of Vzz. These counts move charge from anions to cations, so they compare only between sites with like neighbours, and to about 0.03 electron. A positive imbalance makes Vzz more positive, but uneven p orbitals, which aren't counted, often outweigh it.", "The gradient at Ir is less sure than the known error says.", "At La, Cu1, Sn1, Sn2 and Sn3, a coarser mesh of k-points may change the gradient by up to a quarter, or by 0.04 × 10²¹ V/m² where it is small."]}, "run_times": {"this_property": ["r²SCAN single point with electric field gradients (10 atoms, 1,960 k-points): 4.1 min on 4 vCPUs (Intel Xeon).", "r²SCAN single point with electric field gradients on a coarser k-mesh as a check (10 atoms, 864 k-points): 80 s on 4 vCPUs (Intel Xeon).", "r²SCAN single point (10 atoms, 384 k-points): 44 s on 4 vCPUs (AMD EPYC).", "Together these used 25 vCPU-minutes."]}}